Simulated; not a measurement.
{"what": "The passage of one He atom from the gas through monolayer 1H-MoSe₂ with no defect.", "series": ["Gases through monolayer 1H-MoSe₂ with no defect (the gas changes)", "He through openings in monolayer 1H-MoSe₂ (the opening changes)", "He through sheets with no defect (the sheet changes)"], "method": "Plane-wave PAW DFT in VASP 6.6.1, with Gaussian smearing of 0.01 eV, and a correction of the energy for the cell's dipole. Structures, and every value that names no other method, are from r²SCAN+rVV10 on Γ alone, at its own lattice constant. Structures, paths and vibrations are on quicker settings (450 eV, coarser grids and softer datasets), and the values under energies are single points at 500 eV. At each minimum and top the next lower total moment was tried too. So was the next higher, if the free guest and the empty sheet have that much, if moments were opposed, or if the gap for turning a spin was under 1.2 eV. Where a low-lying state had two or more unpaired electrons on separate atoms, one start with those opposed was tried as well. The values of HSE06+D3(BJ), rev-vdW-DF2, RPBE+D3(0) are single points at those structures, from r²SCAN+rVV10's lowest spin state and any of another total within 0.4 eV, and not their own minima or saddles. HSE06's coarse exchange grid moves a helium atom's energy with its place, so each of its values counts from the lone atom at that same place. D3 is added by the library dftd3, with no three-body term. Each value under energies includes the change that r²SCAN+rVV10 gave on a shifted 2×2 k-mesh. The periodic cell is neutral, with one guest, and the sheet free-standing, with no substrate or field. Spin is collinear, with no spin–orbit coupling. Energies are static, with no zero-point or thermal terms, except where they say so.", "search": "The learned potential PET-MAD-S 1.6 proposed the structures. It relaxed the gas from 36 random places and turns within the sheet, each at a fixed height and within 2.1 Å of the cell's middle, and from ten above it. From 6 of the lowest of those in which the gas and the sheet stayed whole, it pulled the gas out to both sides, which gave 6 whole ways through. r²SCAN+rVV10 followed the lowest 2 unlike ones from end to end, by our own optimiser: each image was relaxed across the path, with a spring to its proposed place, and the saddles of any highest humps were then converged with no spring. A saddle's order was tested only in the gas's own vibrations. Minima were relaxed in r²SCAN+rVV10 with every atom free and the cell fixed. No way was tried on which the gas comes out in pieces or changes atoms with the sheet, and reactions weren't searched for, so a lower route or minimum may exist.", "lab_check": "This kind missed four of its five marks against measurements, in r²SCAN+rVV10, one of them only for want of two rates. The barriers out of bilayer silica's cage for Ar, Kr and Xe are 1% under, 11% over and 22% over those that we infer from release temperatures on Ru (Zhong et al., Adv. Funct. Mater. 29, 1806583), so their rise from Ar to Xe is 57% too steep. Ten wells on graphene are 19% deeper in all than values scaled from graphite's, and neon's twice as deep. Three wells' heights are within 4%. Of twelve measured limits on rates through perfect sheets, ten are met, and for two we have no rate. We found no measured barrier for a known vacancy, boundary or hole, so those are unchecked.", "known_errors": "The search can miss a lower path or minimum. Eight random cases were searched again, harder and from another seed: seven gave the same within 2 meV, and one a top 16% higher. In cells 1.8 times as large, three cases on graphene and h-BN had tops and wells within 7%. The other functionals are at the main one's lattice constant, so part of their spread is strain. In graphene and h-BN, RPBE gains about 0.8 eV for each Å by which the sheet's bonds lengthen in all, which can be most of a low barrier, and rev-vdW-DF2 a third of that. On the chalcogenides that turns the relaxations' noise into up to 0.01 eV, or all of helium's well. ", "definitions": "Energies count from the free, relaxed gas and the empty sheet, unless they say otherwise. The path runs from above the sheet to below it. A height is that of the gas's centre of mass over the sheet's middle plane, as that lies about the opening. A well is a minimum in which the gas is whole, and none of its atoms lies within 1.2 times their covalent radii's sum of one of the sheet's. A minimum that fails that test counts as bonded, but for a noble gas's. The energy that is simply called the well's is that of the lowest before the path's first hump, or where the faces are alike, of any deeper one after its last, whose mirror image would come first. One within the opening is any between the first and last humps, and can lie outside the sheet. The contacts are the shortest, and the tightest for the atoms' covalent radii, and needn't be whole shells. An element's widening is the mean move, away from the gas and within the sheet's plane, of its atom that is nearest to the gas and any up to 0.3 Å further.", "empty_sheet": {"cell": "Mo27Se54", "lattice_constant_A": 3.308, "faces_are_alike": true, "widest_straight_channel_radius_to_the_nuclei_A": 1.91, "cell_moment_muB": 0, "gap_between_the_cells_levels_at_Γ_eV": {"r²SCAN+rVV10": 1.56, "HSE06+D3(BJ)": 1.92}}, "free_gas": {"moment_muB": 0}, "energies": {"top_over_the_free_gas_eV": {"r²SCAN+rVV10": 4.59, "HSE06+D3(BJ)": 4.57, "rev-vdW-DF2": 4.55, "RPBE+D3(0)": 4.7}, "well_over_the_free_gas_eV": {"r²SCAN+rVV10": -0.009, "HSE06+D3(BJ)": -0.026, "rev-vdW-DF2": -0.012, "RPBE+D3(0)": -0.016}, "well_within_the_opening_over_the_free_gas_eV": {"r²SCAN+rVV10": 4.27, "HSE06+D3(BJ)": 4.14, "rev-vdW-DF2": 4.47, "RPBE+D3(0)": 4.55}, "top_over_the_well_eV": {"r²SCAN+rVV10": 4.6, "HSE06+D3(BJ)": 4.6, "rev-vdW-DF2": 4.56, "RPBE+D3(0)": 4.72}, "top_over_the_well_within_the_opening_eV": {"r²SCAN+rVV10": 0.33, "HSE06+D3(BJ)": 0.43, "rev-vdW-DF2": 0.08, "RPBE+D3(0)": 0.15}}, "agreement": {"top_over_the_free_gas": "The 4 functionals span 0.15 eV (3% of r²SCAN+rVV10's value), and agree on the sign.", "well_over_the_free_gas": "The 4 functionals span 0.017 eV, and agree on the sign."}, "the_gas's_vibrations_per_cm": {"about": "Harmonic, with the sheet held still, and negative where imaginary. Those under about 100 are within the noise.", "at_the_top": [572, 811], "along_the_path": -210}, "what_zero_point_energy_would_add_to_the_top_eV": 0.086, "rates": {"about": "Passages a second through one opening, from the gas at 1 bar, by harmonic transition-state theory with no tunnelling: the prefactor times exp(−top/kT). The prefactor has the ideal gas's free energy, and its vibrations and zero-point energy, free and at the top, with the sheet held still and soft or imaginary modes taken as at least 50 cm⁻¹. It counts one saddle, however many alike there are, and assumes that the opening is empty, so it's rough, by a factor of ten or more. A method whose rate would exceed that at which the gas arrives at the channel is left out.", "at_25_C": {"the_gas's_entropy_J_per_mol_K": 126, "log10_of_arrivals_per_s": 8.9, "log10_of_the_prefactor_per_s": 5.9, "log10_of_the_rate_per_s": {"r²SCAN+rVV10": -71.7, "HSE06+D3(BJ)": -71.4, "rev-vdW-DF2": -71.0, "RPBE+D3(0)": -73.6}, "spread_in_decades": 2.5}, "at_400_C": {"the_gas's_entropy_J_per_mol_K": 143, "log10_of_arrivals_per_s": 8.8, "log10_of_the_prefactor_per_s": 6.4, "log10_of_the_rate_per_s": {"r²SCAN+rVV10": -28.0, "HSE06+D3(BJ)": -27.9, "rev-vdW-DF2": -27.7, "RPBE+D3(0)": -28.8}, "spread_in_decades": 1.1}}, "well_before_the_top": {"height_A": 5.21, "closest_contacts_A": ["He to Se 4.01", "He to Se 4.04", "He to Se 4.04"], "bader_charge_e": 0.0, "largest_move_of_a_sheet_atom_A": 0.0, "cell_moment_muB": 0, "gap_between_the_cells_levels_at_Γ_eV": {"r²SCAN+rVV10": 1.56, "HSE06+D3(BJ)": 1.92}}, "well_within_the_opening": {"height_A": 0.0, "closest_contacts_A": ["He to Mo 1.81"], "bader_charge_e": -0.09, "widening_A": {"Mo": 0.16}, "largest_move_of_a_sheet_atom_A": 0.24, "cell_moment_muB": 0, "largest_opposed_moments_in_the_atoms'_spheres_muB": {"r²SCAN+rVV10": [0.8, -0.8], "HSE06+D3(BJ)": [0.88, -0.88], "rev-vdW-DF2": [0.59, -0.59], "RPBE+D3(0)": [0.65, -0.65]}, "gap_between_the_cells_levels_at_Γ_eV": {"r²SCAN+rVV10": 0.85, "HSE06+D3(BJ)": 1.56}}, "top_of_the_path": {"height_A": 0.74, "closest_contacts_A": ["He to Mo 1.92"], "bader_charge_e": -0.12, "widening_A": {"Mo": 0.09}, "largest_move_of_a_sheet_atom_A": 0.24, "cell_moment_muB": 0, "largest_opposed_moments_in_the_atoms'_spheres_muB": {"r²SCAN+rVV10": [0.55, -0.55], "HSE06+D3(BJ)": [0.75, -0.75]}, "gap_between_the_cells_levels_at_Γ_eV": {"r²SCAN+rVV10": 0.86, "HSE06+D3(BJ)": 1.42}, "energy_of_deforming_the_sheet_alone_eV": 0.88}, "path": {"about": "In r²SCAN+rVV10 on the quicker settings and the coarser mesh, with the smearing's entropy. Here energies count from the first image, in which the gas is already near the sheet, at about +0.00 eV from the free gas. The images include the saddles that were climbed. The others are only roughly relaxed, on springs, and can lie a few per cent over those. Of two humps that mirror each other only one was climbed. ", "images_height_A": [4.66, 4.13, 3.6, 3.08, 2.55, 2.03, 1.5, 0.99, 0.74, 0.0, -0.49, -0.99, -1.5, -2.02, -2.55, -3.08, -3.6, -4.13, -4.66], "images_eV": [0.0, 0.04, 0.2, 0.59, 1.32, 2.39, 3.61, 4.43, 4.59, 4.46, 4.61, 4.43, 3.62, 2.41, 1.33, 0.59, 0.2, 0.04, 0.0], "saddles": [{"height_A": 0.74, "eV": 4.59}], "other_paths_tops_eV": [4.59]}, "structures": {"about": "Cartesian positions in Å, from r²SCAN+rVV10, of the guest and then of 24 of the sheet's atoms about its way.", "cell": [[14.884, 8.593, 0.0], [-14.884, 8.593, 0.0], [0.0, 0.0, 17.0]], "empty": ["Mo 3.31 1.91 0.00", "Se -3.31 3.82 1.66", "Se -3.31 3.82 -1.66", "Mo 0.00 1.91 0.00", "Se 1.65 0.95 1.66", "Se 1.65 0.96 -1.66", "Mo -1.65 4.77 0.00", "Se 0.00 3.82 1.66", "Se 0.00 3.82 -1.66", "Mo 1.65 4.77 0.00", "Se 3.31 3.82 1.66", "Se 3.31 3.82 -1.66", "Mo 0.00 -3.82 0.00", "Mo -1.65 -0.95 0.00", "Se 0.00 -1.91 1.66", "Se 0.00 -1.91 -1.66", "Mo 1.65 -0.95 0.00", "Se 3.31 -1.91 1.66", "Se 3.31 -1.91 -1.66", "Se -3.31 -1.91 1.66", "Se -3.31 -1.91 -1.66", "Mo -3.31 1.91 0.00", "Se -1.65 0.95 1.66", "Se -1.65 0.95 -1.66"], "well_before_the_top": ["He 0.03 0.02 5.21", "Mo 3.31 1.91 0.00", "Se -3.31 3.82 1.66", "Se -3.31 3.82 -1.66", "Mo 0.00 1.91 0.00", "Se 1.65 0.95 1.66", "Se 1.65 0.95 -1.66", "Mo -1.65 4.77 0.00", "Se 0.00 3.82 1.66", "Se 0.00 3.82 -1.66", "Mo 1.65 4.77 0.00", "Se 3.31 3.82 1.66", "Se 3.31 3.82 -1.66", "Mo 0.00 -3.82 0.00", "Mo -1.65 -0.95 0.00", "Se 0.00 -1.91 1.66", "Se 0.00 -1.91 -1.66", "Mo 1.65 -0.95 0.00", "Se 3.31 -1.91 1.66", "Se 3.31 -1.91 -1.66", "Se -3.31 -1.91 1.66", "Se -3.31 -1.91 -1.66", "Mo -3.31 1.91 0.00", "Se -1.65 0.95 1.66", "Se -1.65 0.95 -1.66"], "well_within_the_opening": ["He 0.00 0.25 0.00", "Mo 3.36 1.92 0.00", "Se -3.31 3.83 1.66", "Se -3.31 3.83 -1.66", "Mo 0.00 2.06 0.00", "Se 1.70 0.98 1.65", "Se 1.70 0.98 -1.65", "Mo -1.64 4.79 0.00", "Se 0.00 3.88 1.70", "Se 0.00 3.88 -1.70", "Mo 1.64 4.79 0.00", "Se 3.31 3.83 1.66", "Se 3.31 3.83 -1.66", "Mo 0.00 -3.82 0.00", "Mo -1.87 -1.06 0.00", "Se 0.00 -1.88 1.61", "Se 0.00 -1.88 -1.61", "Mo 1.87 -1.06 0.00", "Se 3.41 -1.96 1.73", "Se 3.41 -1.96 -1.73", "Se -3.41 -1.96 1.72", "Se -3.41 -1.96 -1.72", "Mo -3.36 1.92 0.00", "Se -1.70 0.98 1.65", "Se -1.70 0.98 -1.65"], "top_of_the_path": ["He 0.00 0.23 0.82", "Mo 3.39 1.94 0.01", "Se -3.35 3.85 1.66", "Se -3.30 3.83 -1.66", "Mo 0.00 2.00 0.09", "Se 1.87 1.02 1.76", "Se 1.65 0.96 -1.55", "Mo -1.65 4.78 0.02", "Se 0.00 3.88 1.73", "Se 0.00 3.82 -1.62", "Mo 1.65 4.78 0.02", "Se 3.35 3.85 1.66", "Se 3.30 3.83 -1.66", "Mo 0.00 -3.84 0.02", "Mo -1.81 -1.03 0.07", "Se 0.00 -1.97 1.71", "Se 0.00 -1.87 -1.54", "Mo 1.81 -1.03 0.07", "Se 3.42 -1.97 1.72", "Se 3.35 -1.93 -1.67", "Se -3.42 -1.97 1.72", "Se -3.35 -1.93 -1.67", "Mo -3.39 1.94 0.01", "Se -1.87 1.02 1.76", "Se -1.65 0.96 -1.55"]}, "run_times": ["r²SCAN+rVV10 relaxations of the perfect sheet's unit in VASP, at eight lattice constants (3 atoms): 997 s on 32 vCPUs (AMD EPYC).", "r²SCAN+rVV10 relaxation in VASP, with any trials of other spin states, 5 runs (81 to 82 atoms): 541 to 3,801 s each on 32 vCPUs (AMD EPYC, Intel Xeon).", "a search for resting places and paths, by the learned potential PET-MAD-S 1.6 (82 atoms): 251 s on 8 vCPUs (Intel Xeon).", "r²SCAN+rVV10 relaxation of one image across its path, in VASP, 38 runs (82 atoms): 454 to 2,117 s each on 16 vCPUs (AMD EPYC, Intel Xeon).", "r²SCAN+rVV10 search for a saddle in VASP, with the guest's vibrations and any trials of other spin states there, 3 runs (82 atoms): 6,027 to 8,216 s each on 32 vCPUs (AMD EPYC, Intel Xeon).", "single points in VASP, with any trials of other spin states, by r²SCAN+rVV10, rev-vdW-DF2, RPBE+D3(0), 4 runs (81 to 82 atoms): 3,761 to 23,964 s each on 16 vCPUs (AMD EPYC, Intel Xeon).", "single points in VASP, with any trials of other spin states, by r²SCAN+rVV10, HSE06+D3(BJ), 4 runs (81 to 82 atoms): 2,037 to 13,771 s each on 32 vCPUs (AMD EPYC).", "single points in VASP, with any trials of other spin states, by r²SCAN+rVV10, HSE06+D3(BJ), 4 runs (1 atoms): 171 to 228 s each on 8 vCPUs (AMD EPYC).", "single points in VASP, with any trials of other spin states, by r²SCAN+rVV10 (81 atoms): 952 s on 16 vCPUs (AMD EPYC).", "single points in VASP, with any trials of other spin states, by r²SCAN+rVV10, rev-vdW-DF2, RPBE+D3(0) (1 atoms): 291 s on 8 vCPUs (AMD EPYC).", "single points in VASP, with any trials of other spin states, by r²SCAN+rVV10 (1 atoms): 49 s on 8 vCPUs (AMD EPYC)."]}